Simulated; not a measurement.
{"formula": "GdNiSb", "space_group": "F-43m", "property": "magnetic ground state among collinear orders", "method": {"name": "r²SCAN", "program": "dft", "known_error": "On compounds whose moments are Gd's in our tests, it told rightly whether a magnet has a net moment or is an antiferromagnet in 74 of 88, and gave a net moment to 14 of the 68 antiferromagnets. Its competing phases and elements may have used one too. Put on one zero, their energies agreed within 0.13 meV per atom in nine of ten, but about one magnetic run in fifty ended in another state."}, "notes": ["The moments are spins alone, and a site's is that within a sphere whose radius is about 0.4 of its atom's shortest bond.", "The values with spin–orbit coupling rest on a further run, with no atom moved and the spins started along c. All the others leave it out."], "caution": "Some of these results are doubtful; see the notes after them.", "values": {"magnetic_order": "antiferromagnetic", "kind_of_order_is_decided_in_this_method": true, "net_moment_μB_per_formula_unit": 0.0, "site_moments_μB": {"Gd": [7.04, -7.04], "Ni": [0.05, -0.05]}, "with_spin_orbit": {"sizes_of_spin_moments_μB": {"Gd": 7.0}}, "without_it_on_the_same_k_points": {"sizes_of_spin_moments_μB": {"Gd": 7.04}}, "list_of_orders": [{"order": "the ground state's order (spins opposed in half of the Gd–Gd pairs at 4.51 Å and all at 6.37 Å)", "energy_meV_per_magnetic_atom": -4.5}, {"order": "spins opposed in 2/3 of the Gd–Gd pairs at 4.51 Å and 1/3 at 6.37 Å", "energy_meV_per_magnetic_atom": -0.8}, {"order": "parallel spins", "energy_meV_per_magnetic_atom": 0}, {"order": "spins opposed in 2/3 of the Gd–Gd pairs at 4.51 Å and none at 6.37 Å", "energy_meV_per_magnetic_atom": 0.9}]}, "structure": {"cell": {"a": 6.374}, "sites": [["Gd", "4a", 0, 0, 0], ["Ni", "4c", 0.25, 0.25, 0.25], ["Sb", "4b", 0.5, 0.5, 0.5]], "relaxed_in": "r²SCAN", "starting_structure": "a calculated one from the Materials Project"}, "ground_state": {"method": "r²SCAN", "program": "dft", "energy_above_hull_meV_per_atom": 0}, "notes_on_the_results": {"notes": ["By their coarse meshes of k-points, the list's energies can be several meV off.", "Learned potentials relaxed some other structures of this formula and put them higher, and DFT didn't calculate them, so one may still be lower.", "Spins are opposed in half of the Gd–Gd pairs at 4.51 Å and in all at 6.37 Å. The spins form alternating (111) layers, 3.7 Å apart.", "This is the lowest state found from four collinear starts. The list's distances and energies, per Gd, are from rougher runs with fewer k-points, on the structure relaxed from parallel spins. With the full k-points, and relaxed only where that promised a gain, this state lies 4.4 meV per Gd below parallel spins. Relaxing this order promised next to no gain, so its structure is the one to which the parallel start relaxed.", "Without spin–orbit coupling, a narrow gap in r²SCAN of a compound of Sb, Te, Hg or Tl can be too wide as well as too narrow."]}}